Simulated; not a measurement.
{"formula": "Ba3Fe2WO9", "space_group": "P6_3mc", "property": "effective masses", "method": {"name": "r²SCAN+U without spin–orbit coupling or phonons, as the bare bands' conductivity masses, averaged over each edge's carriers at 300 K", "program": "The DFT code and BoltzTraP2 26.3.1"}, "notes": ["A carrier's mass is the harmonic mean over directions.", "The distance to the next band is the least at one k-point, among the states within 0.1 eV of the edge.", "Spin–orbit coupling on its heavy atoms can change the masses markedly.", "The moments are held in their order, which a real crystal may have lost at 300 K. Another order, even of nearly the same energy, can halve or double a heavy mass.", "These masses can depend strongly on the U, and with the same U two codes differed by a quarter in one of our tests. Real carriers in such a crystal may hop as small polarons, which are left out.", "The remaining notes are on the crystal's structure and ground state.", "In our tests on oxides, the gap in r²SCAN with a U missed measured ones by 0.5 eV on average, and was about as often too wide as too narrow.", "r²SCAN+U can choose the wrong magnetic order, or give one to a crystal that really has none."], "caution": "Some of these results are doubtful; see the notes after them.", "structure": {"cell": {"a": 5.778, "c": 14.167}, "sites": [["Ba", "2a", 0, 0, 0], ["Ba", "2b", "1/3", "2/3", 0.147], ["Ba", "2b", "1/3", "2/3", 0.8361], ["Fe", "2a", 0, 0, 0.2389], ["Fe", "2b", "1/3", "2/3", 0.6036], ["W", "2b", "1/3", "2/3", 0.4048], ["O", "6c", 0.1652, 0.8348, 0.6677], ["O", "6c", 0.1724, 0.8276, 0.3333], ["O", "6c", 0.484, 0.516, 0.4922]], "relaxed_in": "r²SCAN+U (U = 2.5 eV on Fe and 3 eV on W)", "starting_structure": "a calculated one from the Materials Project"}, "values": {"electron_mass_mₑ": 4.6, "electron_masses_by_direction_mₑ": {"in the ab plane": 3.2, "along c": 39}, "electron_density_of_states_mass_mₑ": 3.2, "effective_density_of_conduction_states_at_300_K_per_cm3": 1.4e+20, "conduction_bottom_at": "Γ", "distance_to_the_next_conduction_band_of_its_spin_eV": 0.09, "hole_mass_mₑ": 5.1, "hole_masses_by_direction_mₑ": {"in the ab plane": 4.3, "along c": 8.3}, "hole_density_of_states_mass_mₑ": 6.0, "effective_density_of_valence_states_at_300_K_per_cm3": 3.7e+20, "valence_top_at": "Γ", "distance_to_the_next_valence_band_of_its_spin_eV": 0.0}, "ground_state": {"method": "r²SCAN+U", "program": "dft", "energy_above_hull_meV_per_atom": 0, "magnetic_order": "antiferromagnetic"}, "notes_on_the_results": {"notes": ["Two bands of one spin meet at the valence top, to within 5 meV."], "on_the_method": {"known_error": "We have no test on magnets or on bands as narrow as its electrons' and holes', whose masses depend strongly on the functional and the U, and whose real carriers often hop as small polarons."}}, "run_times": {"this_property": ["r²SCAN+U single point with band energies, 5 runs (30 atoms, 147 k-points, spin-polarised): from 32 s (bands at 14 k-points) to 7.3 min (bands at 320 k-points) on 16 vCPUs (AMD EPYC), summing to 14 min.", "BoltzTraP2, band interpolation and Boltzmann transport (30 atoms, 24 bands, 126 irreducible k-points): 8 s on 4 vCPUs (AMD EPYC).", "Together these used 3.7 vCPU-hours."]}}